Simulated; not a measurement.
{"formula": "ZnS", "space_group": "P3m1", "property": "second-order optical susceptibility", "method": {"name": "r²SCAN perturbation theory to third order, for the electrons at low frequency with the ions held", "program": "The DFT code, with our own scripts for the figures over directions", "known_error": "In our tests on 17 crystals with gaps over 1.5 eV in r²SCAN, a main entry was typically 15% from the one measured with infrared light and at worst 3 times it, in NaNO₂, and small entries were far rougher."}, "notes": ["The response has local fields but no excitons, and keeps r²SCAN's own gap, which is about 2.7 eV on its k-mesh, though a mesh can miss the band edges.", "d is half of χ⁽²⁾, in Voigt's notation with x along a and z along c. Symmetry, and Kleinman's at low frequency, gives the entries that aren't listed, and all change sign in the inverted crystal.", "A powder's d is Kurtz and Perry's root mean square over orientations, which ignores phase matching. The largest d is a size, without its sign.", "Miller's ratio is the powder's d over the cube of the mean linear susceptibility.", "The remaining notes are on the crystal's structure and ground state.", "The gap in r²SCAN is typically 20 to 30% too narrow, by our tests."], "structure": {"cell": {"a": 3.81, "c": 31.133}, "sites": [["Zn", "1a", 0, 0, 0], ["Zn", "1a", 0, 0, 0.2002], ["Zn", "1a", 0, 0, 0.4004], ["Zn", "1a", 0, 0, 0.7002], ["Zn", "1b", "1/3", "2/3", 0.1001], ["Zn", "1b", "1/3", "2/3", 0.5003], ["Zn", "1b", "1/3", "2/3", 0.8001], ["Zn", "1c", "2/3", "1/3", 0.3003], ["Zn", "1c", "2/3", "1/3", 0.6002], ["Zn", "1c", "2/3", "1/3", 0.9001], ["S", "1a", 0, 0, 0.0749], ["S", "1a", 0, 0, 0.2751], ["S", "1a", 0, 0, 0.4753], ["S", "1a", 0, 0, 0.7751], ["S", "1b", "1/3", "2/3", 0.1752], ["S", "1b", "1/3", "2/3", 0.5752], ["S", "1b", "1/3", "2/3", 0.8751], ["S", "1c", "2/3", "1/3", 0.3753], ["S", "1c", "2/3", "1/3", 0.6752], ["S", "1c", "2/3", "1/3", 0.975]], "relaxed_in": "r²SCAN", "starting_structure": "a calculated one from the Materials Project"}, "values": {"powder_d_pm_per_V": 6.94, "largest_d_with_pump_and_harmonic_polarised_alike_pm_per_V": 11.5, "light_polarised_for_that_d": "along c", "d_pm_per_V": {"d33": 11.5, "d31": -5.44, "d22": -4.88}, "refractive_indices_for_light_polarised": {"across c": 2.328, "along c": 2.331}, "miller_ratio_pm_per_V": 0.08}, "measured": ["Measured on ZnS (wurtzite, P63mc): refractive index 2.36 (at 589 nm, in the basal plane).", "Measured on ZnS (P63mc): refractive index 2.356 (single crystal, at 633 nm, along c, uniaxial crystal).", "Measured on ZnS (hexagonal, P63mc): refractive index 2.35 (at 633 nm, in the basal plane).", "Measured on ZnS (P63mc): refractive index 2.378 (single crystal, at 589 nm, along c, uniaxial polymorph)."], "ground_state": {"method": "r²SCAN", "program": "dft", "energy_above_hull_meV_per_atom": 0, "magnetic_order": "none"}, "run_times": {"this_property": ["r²SCAN DFPT Raman tensors and χ⁽²⁾ with their ground state (20 atoms, 36 k-points, 242-point k-mesh for the density and further k-points of its own for the field's response): 3.1 min on 16 vCPUs (AMD EPYC)."]}}